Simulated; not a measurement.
{"material": "amorphous SiO₂/largely crystalline HfO₂ with an oxide layer of 50% Ga and 50% Yb", "family": "dipole layers between amorphous silica and largely crystalline hafnia", "design": {"dopant": "Ga", "codopant": "Yb", "share": 50}, "added_cations_1e14_per_cm2": {"Ga": 3.63, "Yb": 3.63}, "method": "Learned potentials made this structure. NEP89 quenched the two films, and PET-MAD relaxed them, and then, with every mass set to 25 u, melted the middle of the stack at 5000 K, held it at 3200 K for 4.5 ps, cooled it to 1400 K in 9 ps and then to 100 K, and relaxed it. r²SCAN in VASP at 420 eV (PAW, Γ point, dipole correction) then relaxed it for up to 12 steps, towards 0.12 eV/Å. Atoms tagged 0 stayed where the potentials put them, and those tagged 2 moved as one body. A threshold shift is the vacuum step of a blank, which is the same stack with a layer of HfO₂, less this stack's. The learned potential is poor for open 4f shells, so it melted Lu in place of Yb, and only the DFT relaxation tells the two apart. There Yb is trivalent, with its 4f electrons held in the core, so their levels are left out of the gap. Our DFT code has no PAW file of Eu, Gd or Yb with 4f in the core, so VASP calculated these cells. The undoped ones are our DFT code's.", "check_against_measurements": "This method missed its check: for six elements, differences between mean shifts were 0.32 V off, where 0.25 was allowed and predicting no change gives 0.44. That supports a large change's direction, and not its size. The other quantities are unchecked. No measured shift was compared for Ga. No measured shift was compared for Yb.", "limits": "There is no silicon channel, gate metal or fixed charge, and the layer was put at the interface by hand. The potentials have no explicit long-range electrostatics. PET-MAD's energies favour large dipoles more than r²SCAN's do, so it probably exaggerates differences between layers. The slab's free faces can set its gap. The melt's height is fixed by an assumed volume for each oxide, which the added thickness mostly repeats.", "note": "This is one small glass. Its step scatters from glass to glass by 0.6 to 1.2 V, depending on the layer, so only the mean of many is a prediction. A state's shares are of its weight inside VASP's PAW spheres, and another division would give other shares.", "zero_of_the_shifts": "The blank only adds HfO₂ to HfO₂, which should shift nothing, yet its vacuum step lies 0.26 ± 0.05 V from that of the stack with no layer, for an unknown cause. So the zero of these shifts is unsure by about that much, and those from the blank were mostly more negative than the measured ones.", "threshold_shift_of_all_cells_V": {"mean": 0.029, "standard_error": 0.077, "cells": 128, "mean_from_the_stack_with_no_layer": 0.294}, "r2SCAN": {"vacuum_step_hafnia_less_silica_eV": -0.634, "slab_gap_eV": 3.843, "highest_filled_state_shares": {"O": 0.91, "Si": 0.0, "Hf": 0.05, "Yb": 0.03, "Ga": 0.01}, "lowest_empty_state_shares": {"O": 0.41, "Si": 0.02, "Hf": 0.11, "Yb": 0.14, "Ga": 0.32}, "threshold_shift_V": -0.915, "largest_force_left_eV_per_angstrom": 0.442, "dopants": {"Ga": {"effective_coordination_number": 3.76, "oxygen_bond_angstrom": 1.841, "share_of_its_oxygens_on_Si": 0.29, "share_of_its_oxygens_on_Hf": 0.57}, "Yb": {"effective_coordination_number": 5.69, "oxygen_bond_angstrom": 2.213, "share_of_its_oxygens_on_Si": 0.61, "share_of_its_oxygens_on_Hf": 0.65}}, "Si_O_Si_bridges": 38, "oxygens_on_one_Si": 20, "O_O_bonds": 0}, "structure_from_the_learned_potentials": {"cell_angstrom": [10.5, 10.5, 29.0], "elements": "O O Si O O O O O O O Si O O O Si Si O O Si Si O O Si Si O O Si O Si Si O Si Si Si Si Si O Si Si O Si O Si O O O O O Si O O O O O O Si O O O O O O O Si O O Si O O O O O Hf O O Hf O O O O O Hf Hf Hf O Hf O O O O Hf O O O Hf O O Hf Hf O O O O O O O Hf O O O Hf Hf Hf O O O O O O O O Hf O O O Hf Hf Hf O Hf O Hf O O Hf O O O O Hf Hf Hf O O Yb O O Ga O Ga Yb O Yb O Ga O O Ga O O O O O Yb", "tags": "01011101001011010000100101111100011100000000010100001111011111011111100021121221221111222221221111221121121221112112212122112112122221121122122111111111111111111111", "positions_angstrom": [[8.918, 8.432, 8.442], [2.588, 0.288, 12.104], [9.775, 1.052, 7.208], [7.756, 10.026, 10.146], [10.313, 7.285, 11.953], [5.756, 0.585, 11.401], [4.837, 8.443, 8.04], [1.81, 5.578, 12.225], [6.283, 1.078, 8.656], [0.777, 1.049, 6.621], [4.78, 6.161, 16.742], [5.702, 6.305, 5.611], [1.038, 9.914, 10.149], [4.956, 6.543, 10.047], [7.134, 6.383, 6.484], [2.393, 9.597, 11.004], [3.78, 4.45, 5.356], [2.109, 9.531, 5.496], [1.842, 8.138, 6.337], [5.511, 2.351, 8.01], [4.754, 4.485, 16.447], [2.535, 3.349, 7.31], [4.111, 5.93, 6.007], [7.958, 3.754, 10.465], [6.579, 3.515, 7.787], [2.359, 8.116, 11.622], [0.628, 0.982, 9.914], [6.445, 4.38, 10.425], [1.312, 7.124, 12.399], [8.215, 8.557, 9.837], [4.159, 5.885, 7.631], [8.142, 3.76, 7.509], [2.794, 3.078, 8.879], [1.501, 1.458, 12.584], [2.595, 4.302, 11.617], [3.204, 1.038, 16.221], [8.94, 2.442, 6.909], [2.239, 0.499, 6.194], [9.228, 8.556, 6.851], [8.087, 7.658, 6.082], [5.133, 6.892, 8.474], [8.111, 5.044, 6.484], [3.501, 2.99, 6.046], [4.367, 2.756, 9.079], [4.866, 2.257, 6.536], [2.384, 5.883, 15.595], [2.849, 6.98, 5.688], [8.775, 4.362, 11.672], [3.508, 9.333, 8.369], [3.264, 0.193, 7.475], [6.653, 6.576, 8.026], [2.259, 8.384, 7.906], [7.895, 7.4, 10.78], [4.178, 4.61, 11.776], [2.199, 2.943, 12.461], [9.582, 4.229, 15.859], [0.204, 7.961, 6.394], [2.348, 4.182, 9.994], [7.748, 2.134, 10.575], [6.242, 6.059, 12.385], [4.964, 6.607, 15.072], [4.943, 8.844, 13.387], [8.663, 4.085, 9.02], [6.819, 0.876, 10.222], [3.605, 9.652, 9.933], [3.712, 10.199, 15.491], [5.436, 5.399, 11.135], [1.885, 1.791, 9.306], [3.152, 2.422, 15.416], [9.102, 10.183, 6.599], [2.8, 1.732, 5.263], [9.939, 0.973, 8.828], [10.329, 8.126, 23.31], [9.804, 8.397, 15.868], [7.638, 7.645, 14.023], [6.828, 2.878, 23.313], [2.542, 3.148, 18.296], [1.581, 4.172, 23.684], [3.328, 1.403, 21.923], [5.096, 5.734, 20.112], [10.327, 9.378, 21.727], [3.328, 2.877, 23.311], [3.518, 1.104, 19.375], [0.558, 6.748, 15.754], [8.694, 7.96, 19.633], [0.362, 1.244, 18.495], [8.579, 1.733, 23.737], [3.328, 6.654, 21.925], [6.83, 6.653, 21.924], [8.577, 9.422, 23.685], [8.579, 5.541, 22.212], [6.286, 6.172, 17.483], [10.329, 6.656, 21.921], [1.577, 1.731, 23.735], [2.392, 7.758, 18.182], [1.671, 0.801, 16.882], [1.569, 5.092, 20.049], [10.252, 4.885, 19.077], [3.329, 8.127, 23.312], [5.078, 1.731, 23.736], [5.313, 0.439, 19.958], [6.912, 4.039, 19.064], [10.328, 1.404, 21.924], [4.248, 1.163, 17.474], [10.083, 2.945, 18.966], [5.079, 6.981, 23.737], [6.868, 6.465, 19.45], [6.828, 9.377, 21.728], [10.328, 4.128, 21.73], [10.187, 9.816, 18.782], [7.788, 1.191, 15.795], [2.634, 4.044, 16.433], [6.83, 8.126, 23.312], [7.302, 9.694, 16.689], [8.386, 3.146, 15.474], [5.074, 4.172, 23.685], [8.575, 4.173, 23.687], [8.963, 4.843, 17.255], [6.829, 1.404, 21.925], [8.661, 5.557, 20.063], [8.581, 6.981, 23.737], [5.078, 0.291, 22.212], [0.651, 6.364, 17.739], [1.619, 0.842, 20.014], [3.328, 4.127, 21.727], [3.449, 4.489, 19.61], [6.634, 2.2, 19.721], [1.577, 0.292, 22.209], [8.163, 0.685, 19.921], [5.078, 5.542, 22.212], [5.078, 9.421, 23.685], [8.577, 0.292, 22.212], [6.828, 4.126, 21.729], [8.928, 10.443, 14.584], [8.103, 9.62, 18.709], [1.576, 9.422, 23.683], [9.686, 5.49, 14.788], [6.929, 1.82, 17.613], [3.329, 9.376, 21.727], [10.329, 2.877, 23.313], [0.299, 10.264, 15.561], [1.578, 5.542, 22.212], [1.577, 6.981, 23.737], [3.291, 9.542, 18.675], [3.338, 8.167, 14.922], [1.442, 7.646, 13.955], [9.62, 0.837, 16.823], [10.411, 8.443, 20.088], [1.533, 7.801, 19.924], [5.634, 0.016, 13.094], [5.112, 9.592, 17.616], [6.41, 8.434, 18.916], [6.853, 4.028, 17.052], [0.991, 0.902, 14.025], [5.896, 7.282, 13.668], [6.331, 0.899, 14.473], [0.593, 3.746, 16.156], [8.176, 8.841, 15.219], [1.667, 8.548, 16.396], [4.23, 7.787, 16.956], [4.648, 2.815, 19.803], [0.318, 1.505, 11.428], [3.456, 5.838, 17.997], [8.632, 6.238, 12.498]]}, "structure_after_r2SCAN": {"cell_angstrom": [10.5, 10.5, 29.0], "elements": "O O Si O O O O O O O Si O O O Si Si O O Si Si O O Si Si O O Si O Si Si O Si Si Si Si Si O Si Si O Si O Si O O O O O Si O O O O O O Si O O O O O O O Si O O Si O O O O O Hf O O Hf O O O O O Hf Hf Hf O Hf O O O O Hf O O O Hf O O Hf Hf O O O O O O O Hf O O O Hf Hf Hf O O O O O O O O Hf O O O Hf Hf Hf O Hf O Hf O O Hf O O O O Hf Hf Hf O O Yb O O Ga O Ga Yb O Yb O Ga O O Ga O O O O O Yb", "tags": "01011101001011010000100101111100011100000000010100001111011111011111100021121221221111222221221111221121121221112112212122112112122221121122122111111111111111111111", "positions_angstrom": [[8.918, 8.432, 8.442], [2.656, 0.513, 11.975], [9.775, 1.052, 7.208], [7.721, 10.096, 10.161], [10.325, 7.406, 11.423], [5.692, 0.826, 11.418], [4.837, 8.443, 8.04], [1.812, 5.78, 12.085], [6.283, 1.078, 8.656], [0.777, 1.049, 6.621], [4.864, 6.734, 16.249], [5.702, 6.305, 5.611], [1.093, 9.962, 10.136], [4.952, 6.574, 10.045], [7.134, 6.383, 6.484], [2.473, 9.744, 10.971], [3.78, 4.45, 5.356], [2.109, 9.531, 5.496], [1.842, 8.138, 6.337], [5.511, 2.351, 8.01], [4.848, 5.006, 16.163], [2.535, 3.349, 7.31], [4.111, 5.93, 6.007], [7.956, 3.795, 10.466], [6.579, 3.515, 7.787], [2.459, 8.294, 11.677], [0.617, 1.007, 9.899], [6.421, 4.379, 10.421], [1.22, 7.302, 12.174], [8.21, 8.646, 9.828], [4.159, 5.885, 7.631], [8.142, 3.76, 7.509], [2.794, 3.078, 8.879], [1.515, 1.644, 12.458], [2.583, 4.486, 11.498], [3.24, 1.495, 15.618], [8.94, 2.442, 6.909], [2.239, 0.499, 6.194], [9.228, 8.556, 6.851], [8.087, 7.658, 6.082], [5.133, 6.892, 8.474], [8.111, 5.044, 6.484], [3.501, 2.99, 6.046], [4.367, 2.756, 9.079], [4.866, 2.257, 6.536], [2.378, 6.374, 15.284], [2.849, 6.98, 5.688], [8.764, 4.5, 11.63], [3.508, 9.333, 8.369], [3.264, 0.193, 7.475], [6.653, 6.576, 8.026], [2.259, 8.384, 7.906], [7.688, 7.483, 10.684], [4.164, 4.729, 11.766], [2.116, 3.143, 12.292], [9.781, 4.63, 15.277], [0.204, 7.961, 6.394], [2.38, 4.293, 9.885], [7.79, 2.179, 10.574], [6.319, 6.119, 12.346], [4.832, 6.868, 14.561], [4.915, 9.087, 13.041], [8.663, 4.085, 9.02], [6.789, 0.956, 10.255], [3.673, 9.722, 9.905], [3.754, 10.737, 14.692], [5.467, 5.448, 11.13], [1.873, 1.828, 9.316], [3.234, 2.901, 14.841], [9.102, 10.183, 6.599], [2.8, 1.732, 5.263], [9.939, 0.973, 8.828], [10.668, 8.983, 22.675], [9.794, 8.738, 15.717], [7.65, 7.995, 13.872], [7.167, 3.735, 22.677], [2.816, 3.757, 17.766], [1.92, 5.028, 23.049], [3.667, 2.26, 21.287], [5.398, 6.356, 19.527], [10.666, 10.234, 21.091], [3.667, 3.733, 22.675], [3.813, 1.668, 18.689], [0.452, 7.122, 15.522], [8.777, 8.647, 19.39], [0.366, 1.802, 18.121], [8.918, 2.589, 23.101], [3.667, 7.51, 21.289], [7.168, 7.51, 21.289], [8.916, 10.278, 23.049], [8.918, 6.397, 21.576], [6.453, 6.826, 16.807], [10.668, 7.512, 21.285], [1.916, 2.587, 23.099], [2.614, 8.392, 17.715], [1.854, 1.251, 16.524], [1.96, 5.808, 19.515], [10.608, 5.502, 18.719], [3.668, 8.984, 22.676], [5.417, 2.587, 23.101], [5.815, 1.079, 19.185], [7.202, 4.846, 18.387], [10.667, 2.261, 21.288], [4.418, 1.636, 16.772], [10.307, 3.62, 18.444], [5.418, 7.837, 23.101], [7.13, 6.984, 18.812], [7.166, 10.233, 21.092], [10.666, 4.984, 21.095], [10.139, 10.395, 18.171], [7.963, 1.683, 15.435], [2.771, 4.49, 15.892], [7.169, 8.982, 22.676], [7.561, 10.321, 16.586], [8.497, 3.652, 14.942], [5.413, 5.028, 23.05], [8.914, 5.03, 23.051], [9.311, 5.553, 16.574], [7.168, 2.26, 21.289], [8.974, 6.257, 19.48], [8.92, 7.837, 23.101], [5.417, 1.147, 21.576], [0.861, 6.99, 17.472], [1.922, 1.501, 19.403], [3.667, 4.984, 21.091], [3.793, 5.103, 19.008], [6.966, 2.995, 19.093], [1.916, 1.148, 21.574], [8.602, 1.573, 19.404], [5.417, 6.398, 21.577], [5.417, 10.278, 23.049], [8.916, 1.149, 21.576], [7.167, 4.982, 21.093], [9.026, 10.782, 14.364], [7.863, 10.236, 18.748], [1.915, 10.278, 23.047], [9.894, 5.843, 14.164], [7.134, 2.593, 17.093], [3.668, 10.232, 21.092], [10.668, 3.734, 22.677], [0.322, 10.612, 15.439], [1.916, 6.398, 21.577], [1.916, 7.837, 23.101], [3.626, 10.133, 18.159], [3.204, 8.467, 14.361], [1.141, 7.94, 13.684], [9.83, 1.619, 16.345], [10.571, 9.134, 19.492], [1.755, 8.616, 19.422], [5.301, 0.383, 13.152], [5.338, 10.11, 16.937], [6.398, 8.886, 18.455], [7.033, 4.706, 16.372], [1.09, 1.116, 13.91], [5.952, 7.619, 13.336], [6.366, 1.108, 14.408], [0.767, 4.122, 15.617], [8.198, 9.256, 15.036], [1.74, 9.04, 15.975], [4.367, 8.406, 16.252], [4.976, 3.411, 19.212], [0.276, 1.562, 11.38], [3.722, 6.605, 17.578], [8.671, 6.426, 12.341]]}, "run_times": ["melt and quench of 2 cells with the learned potential PET-MAD, 64 runs (164 atoms): 2,583 to 5,877 s each on 4 vCPUs (AMD EPYC, Intel Xeon).", "r²SCAN relaxation in VASP, 128 runs (164 atoms): 961 to 6,635 s each on 16 vCPUs (AMD EPYC, Intel Xeon).", "HSE06 single point in VASP, 4 runs (164 atoms): 1,147 to 1,885 s each on 16 vCPUs (AMD EPYC, Intel Xeon)."]}